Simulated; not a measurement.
{"series": "A free film of a compound in the phase polar orthorhombic (Pca2₁) with (001) faces, 3 layers of cations thick, at its crystal's own lattice, bare", "what_changes": "the compound", "about": "These values are gathered from the members' own records, and the series may have further members that aren't given here. A pair of members is compared in the methods that have both. The methods disagree on it if two put it in opposite orders, each by more than any stated margin, and it's otherwise too close to tell if one is within that margin. Signs are counted likewise. A percentage is null where the mean size is within the margin. Agreement between methods doesn't show that they're right.", "quantities": [{"quantity": "the film's energy over the compound's usual crystal, in meV per cation", "methods_and_checks": ["Single points, in VASP unless another code is named, on r²SCAN+rVV10 structures that the learned potential PET-MAD searched, at 0 K with static nuclei. One-shot HSE06 is HSE06's energy and levels on r²SCAN+rVV10's orbitals, without self-consistency. r²SCAN+rVV10's bare surface energies, as means over Wulff shapes, against 17 measured on oxides, nearly all by calorimetry on powders: 28% off on average (our mark is 25%), and 7 are too large in size; the changes between them are 79% off (mark 50%), and 37 of 49 go the right way. This missed our marks. The measurements disagree too: monoclinic ZrO2 has 3.45 J/m² by its heat of solution (Radha et al., 2009), and 1.93 by that of adsorbing water (Drazin and Castro, 2015). r²SCAN+rVV10's shifts of the outer atoms, against 18 from diffraction on TiO2, Al2O3, MgO and ZnO: 64% off on average (our mark is 40%), and 12 are too large in size; 16 of 18 have the right sign. This missed our marks. A search with twice the effort, from another seed, found a lower form, by over 0.02 J/m², in 0 of 40 bare films that keep their phase. The largest gain was 0.00 J/m², or 0% of their mean surface energy. The records give the forms so found, but a film with no such start may have missed as much."], "members": [{"member": "HfO2", "note": "A film that we count as having left this phase is 0.84 J/m² lower in r²SCAN+rVV10. Its faces have over 11 μC/cm² of uncancelled charge. Any faces with which it leaves its phase are passed over, so its faces needn't be those that it has at other thicknesses.", "r²SCAN+rVV10": 1513.2, "r²SCAN": 1390.4, "PBEsol": 1316.9, "LDA": 1439.0, "one-shot HSE06": 1312.6, "HSE06": 1309.5}, {"member": "ZrO2", "note": "A film that we count as having left this phase is 0.75 J/m² lower in r²SCAN+rVV10. Its faces have over 11 μC/cm² of uncancelled charge. Any faces with which it leaves its phase are passed over, so its faces needn't be those that it has at other thicknesses.", "r²SCAN+rVV10": 1381.4, "r²SCAN": 1266.2, "PBEsol": 1202.9, "LDA": 1326.6, "one-shot HSE06": 1209.6, "HSE06": 1209.7}, {"member": "Hf0.5Zr0.5O2", "note": "A film that we count as having left this phase is 0.79 J/m² lower in r²SCAN+rVV10. Its faces have over 11 μC/cm² of uncancelled charge. Any faces with which it leaves its phase are passed over, so its faces needn't be those that it has at other thicknesses.", "r²SCAN+rVV10": 1439.6, "r²SCAN": 1320.4, "PBEsol": 1253.9, "LDA": 1377.7, "one-shot HSE06": 1254.4, "HSE06": 1252.9}], "agreement": {"margin": 3.0, "all methods": {"on_each_member's_sign": {"agree": 3, "disagree": 0}, "on_each_pair's_order": {"agree": 3, "disagree": 0}}, "r²SCAN against r²SCAN+rVV10": {"on_each_member's_sign": {"agree": 3, "disagree": 0}, "on_each_pair's_order": {"agree": 3, "disagree": 0}, "mean_difference": -119.0, "mean_absolute_difference_as_percent_of_the_mean_size": 8.2, "mean_absolute_difference_in_changes_between_members_as_percent_of_their_mean_size": 5.8}, "PBEsol against r²SCAN+rVV10": {"on_each_member's_sign": {"agree": 3, "disagree": 0}, "on_each_pair's_order": {"agree": 3, "disagree": 0}, "mean_difference": -187.0, "mean_absolute_difference_as_percent_of_the_mean_size": 12.9, "mean_absolute_difference_in_changes_between_members_as_percent_of_their_mean_size": 13.5}, "LDA against r²SCAN+rVV10": {"on_each_member's_sign": {"agree": 3, "disagree": 0}, "on_each_pair's_order": {"agree": 3, "disagree": 0}, "mean_difference": -63.6, "mean_absolute_difference_as_percent_of_the_mean_size": 4.4, "mean_absolute_difference_in_changes_between_members_as_percent_of_their_mean_size": 14.7}, "one-shot HSE06 against r²SCAN+rVV10": {"on_each_member's_sign": {"agree": 3, "disagree": 0}, "on_each_pair's_order": {"agree": 3, "disagree": 0}, "mean_difference": -186.0, "mean_absolute_difference_as_percent_of_the_mean_size": 12.9, "mean_absolute_difference_in_changes_between_members_as_percent_of_their_mean_size": 21.9}, "HSE06 against r²SCAN+rVV10": {"on_each_member's_sign": {"agree": 3, "disagree": 0}, "on_each_pair's_order": {"agree": 3, "disagree": 0}, "mean_difference": -187.0, "mean_absolute_difference_as_percent_of_the_mean_size": 13.0, "mean_absolute_difference_in_changes_between_members_as_percent_of_their_mean_size": 24.3}}}, {"quantity": "the film's gap, in eV", "methods_and_checks": ["Single points, in VASP unless another code is named, on r²SCAN+rVV10 structures that the learned potential PET-MAD searched, at 0 K with static nuclei. One-shot HSE06 is HSE06's energy and levels on r²SCAN+rVV10's orbitals, without self-consistency. The crystals' ionisation energies in HSE06, one-shot or self-consistent, against 9 from photoemission on oxides and GaN: 7% off on average (our mark is 10%), and 3 are too large in size; the changes between them are 71% off (mark 50%), and 24 of 27 go the right way. This missed our marks. A search with twice the effort, from another seed, found a lower form, by over 0.02 J/m², in 0 of 40 bare films that keep their phase. The largest gain was 0.00 J/m², or 0% of their mean surface energy. The records give the forms so found, but a film with no such start may have missed as much. One-shot gaps are wider than self-consistent ones by 10% in TiO2, 32% in CeO2, and within 5% of them in our other compounds that had both."], "members": [{"member": "HfO2", "note": "A film that we count as having left this phase is 0.84 J/m² lower in r²SCAN+rVV10. Its faces have over 11 μC/cm² of uncancelled charge. Any faces with which it leaves its phase are passed over, so its faces needn't be those that it has at other thicknesses.", "r²SCAN+rVV10": 2.2, "one-shot HSE06": 3.24, "HSE06": 3.02}, {"member": "ZrO2", "note": "A film that we count as having left this phase is 0.75 J/m² lower in r²SCAN+rVV10. Its faces have over 11 μC/cm² of uncancelled charge. Any faces with which it leaves its phase are passed over, so its faces needn't be those that it has at other thicknesses.", "r²SCAN+rVV10": 2.73, "one-shot HSE06": 3.77, "HSE06": 3.54}, {"member": "Hf0.5Zr0.5O2", "note": "A film that we count as having left this phase is 0.79 J/m² lower in r²SCAN+rVV10. Its faces have over 11 μC/cm² of uncancelled charge. Any faces with which it leaves its phase are passed over, so its faces needn't be those that it has at other thicknesses.", "r²SCAN+rVV10": 2.52, "one-shot HSE06": 3.56, "HSE06": 3.34}], "agreement": {"margin": 0.05, "all methods": {"on_each_member's_sign": {"agree": 3, "disagree": 0}, "on_each_pair's_order": {"agree": 3, "disagree": 0}}, "one-shot HSE06 against r²SCAN+rVV10": {"on_each_member's_sign": {"agree": 3, "disagree": 0}, "on_each_pair's_order": {"agree": 3, "disagree": 0}, "mean_difference": 1.04, "mean_absolute_difference_as_percent_of_the_mean_size": 41.9, "mean_absolute_difference_in_changes_between_members_as_percent_of_their_mean_size": 0.0}, "HSE06 against r²SCAN+rVV10": {"on_each_member's_sign": {"agree": 3, "disagree": 0}, "on_each_pair's_order": {"agree": 3, "disagree": 0}, "mean_difference": 0.817, "mean_absolute_difference_as_percent_of_the_mean_size": 32.9, "mean_absolute_difference_in_changes_between_members_as_percent_of_their_mean_size": 1.9}}}, {"quantity": "the vacuum's level beside the polarisation's negative face, over that beside its positive one, in eV", "methods_and_checks": ["Single points, in VASP unless another code is named, on r²SCAN+rVV10 structures that the learned potential PET-MAD searched, at 0 K with static nuclei. One-shot HSE06 is HSE06's energy and levels on r²SCAN+rVV10's orbitals, without self-consistency. It hasn't been checked against measurements. A search with twice the effort, from another seed, found a lower form, by over 0.02 J/m², in 0 of 40 bare films that keep their phase. The largest gain was 0.00 J/m², or 0% of their mean surface energy. The records give the forms so found, but a film with no such start may have missed as much."], "members": [{"member": "HfO2", "note": "A film that we count as having left this phase is 0.84 J/m² lower in r²SCAN+rVV10. Its faces have over 11 μC/cm² of uncancelled charge. Any faces with which it leaves its phase are passed over, so its faces needn't be those that it has at other thicknesses.", "r²SCAN+rVV10": 2.63, "r²SCAN": 2.64, "PBEsol": 2.39, "LDA": 2.37}, {"member": "ZrO2", "note": "A film that we count as having left this phase is 0.75 J/m² lower in r²SCAN+rVV10. Its faces have over 11 μC/cm² of uncancelled charge. Any faces with which it leaves its phase are passed over, so its faces needn't be those that it has at other thicknesses.", "r²SCAN+rVV10": 2.25, "r²SCAN": 2.26, "PBEsol": 2.05, "LDA": 2.06}, {"member": "Hf0.5Zr0.5O2", "note": "A film that we count as having left this phase is 0.79 J/m² lower in r²SCAN+rVV10. Its faces have over 11 μC/cm² of uncancelled charge. Any faces with which it leaves its phase are passed over, so its faces needn't be those that it has at other thicknesses.", "r²SCAN+rVV10": 2.39, "r²SCAN": 2.4, "PBEsol": 2.17, "LDA": 2.17}], "agreement": {"margin": 0.05, "all methods": {"on_each_member's_sign": {"agree": 3, "disagree": 0}, "on_each_pair's_order": {"agree": 3, "disagree": 0}}, "r²SCAN against r²SCAN+rVV10": {"on_each_member's_sign": {"agree": 3, "disagree": 0}, "on_each_pair's_order": {"agree": 3, "disagree": 0}, "mean_difference": 0.01, "mean_absolute_difference_as_percent_of_the_mean_size": 0.4, "mean_absolute_difference_in_changes_between_members_as_percent_of_their_mean_size": 0.0}, "PBEsol against r²SCAN+rVV10": {"on_each_member's_sign": {"agree": 3, "disagree": 0}, "on_each_pair's_order": {"agree": 3, "disagree": 0}, "mean_difference": -0.22, "mean_absolute_difference_as_percent_of_the_mean_size": 9.1, "mean_absolute_difference_in_changes_between_members_as_percent_of_their_mean_size": 10.5}, "LDA against r²SCAN+rVV10": {"on_each_member's_sign": {"agree": 3, "disagree": 0}, "on_each_pair's_order": {"agree": 3, "disagree": 0}, "mean_difference": -0.223, "mean_absolute_difference_as_percent_of_the_mean_size": 9.2, "mean_absolute_difference_in_changes_between_members_as_percent_of_their_mean_size": 18.4}}}, {"quantity": "the polar shift in the film's middle, as a percentage of the crystal's", "methods_and_checks": ["Single points, in VASP unless another code is named, on r²SCAN+rVV10 structures that the learned potential PET-MAD searched, at 0 K with static nuclei. One-shot HSE06 is HSE06's energy and levels on r²SCAN+rVV10's orbitals, without self-consistency. It hasn't been checked against measurements. A search with twice the effort, from another seed, found a lower form, by over 0.02 J/m², in 0 of 40 bare films that keep their phase. The largest gain was 0.00 J/m², or 0% of their mean surface energy. The records give the forms so found, but a film with no such start may have missed as much."], "members": [{"member": "HfO2", "note": "A film that we count as having left this phase is 0.84 J/m² lower in r²SCAN+rVV10. Its faces have over 11 μC/cm² of uncancelled charge. Any faces with which it leaves its phase are passed over, so its faces needn't be those that it has at other thicknesses.", "r²SCAN+rVV10": 45.0}, {"member": "ZrO2", "note": "A film that we count as having left this phase is 0.75 J/m² lower in r²SCAN+rVV10. Its faces have over 11 μC/cm² of uncancelled charge. Any faces with which it leaves its phase are passed over, so its faces needn't be those that it has at other thicknesses.", "r²SCAN+rVV10": 45.0}, {"member": "Hf0.5Zr0.5O2", "note": "A film that we count as having left this phase is 0.79 J/m² lower in r²SCAN+rVV10. Its faces have over 11 μC/cm² of uncancelled charge. Any faces with which it leaves its phase are passed over, so its faces needn't be those that it has at other thicknesses.", "r²SCAN+rVV10": 45.0}]}]}